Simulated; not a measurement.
{"formula": "Cs2SiOSe2", "space_group": "C2/m", "property": "orbital make-up of the electronic states", "method": {"name": "r²SCAN+rVV10, with Löwdin's projections of the states", "program": "our DFT code", "known_error": "In our tests on 61 crystals, our DFT code and VASP agreed within 0.05 eV on a centre and 1 point on a share nine times in ten, but another choice of orbitals often changes a share by 10 to 60% of itself, and typically moves a centre by 0.1 eV, or by 0.3 for an early metal's d and 0.7 for a metal's p."}, "notes": ["Our DFT code projects the states on free atoms' orbitals, made orthogonal by Löwdin's method, and our own script averages over energy, so counts and shares are approximate.", "A shell's centre is the mean energy of the middle 80% of its filled states, over all its element's atoms, and its marks are the means around their 10% and 90% points. Its count includes its share of the bonds, so a formally empty shell has one too.", "Energies are from the valence-band top, and states are counted down to −12 eV, or −17 for Cs 5p. A shell may have gaps between its marks, so its centre is a mean and needn't be a level. Weight in a distant band can pull a mark far out, and the centre too.", "The shares of the highest filled and the lowest empty state are means over any states that are degenerate with them. Those within 0.3 eV can differ, since a flatter band nearby can outweigh that state.", "The empty d shell of Cs isn't projected on, so the other atoms' shares take in part of that weight.", "These states are calculated without spin–orbit coupling, which would split Cs 5p and Se 4p.", "The remaining notes are on the crystal's structure and ground state.", "The gap in r²SCAN+rVV10 is typically 20 to 30% too narrow, by our tests."], "caution": "Some of these results are doubtful; see the notes after them.", "structure": {"cell": {"a": 14.35, "b": 7.148, "c": 10.098, "beta": 130.94}, "sites": [["Cs", "4i", 0.0656, 0, 0.3138], ["Cs", "4i", 0.2862, 0, 0.1893], ["Si", "4i", 0.4037, 0, 0.8479], ["O", "4g", 0, 0.3332, 0], ["Se", "4i", 0.2197, 0, 0.7732], ["Se", "4i", 0.3989, 0, 0.6242]], "relaxed_in": "r²SCAN+rVV10", "starting_structure": "a calculated one from the Open Quantum Materials Database"}, "values": {"filled_shells": {"Cs 5p": {"electrons_per_atom": 6.0, "centre_eV": -7.84, "lower_mark_eV": -8.2, "upper_mark_eV": -7.6}, "Si 3p": {"electrons_per_atom": 1.5, "centre_eV": -5.0, "lower_mark_eV": -11.6, "upper_mark_eV": -1.2}, "O 2p": {"electrons_per_atom": 5.1, "centre_eV": -4.38, "lower_mark_eV": -7.0, "upper_mark_eV": -2.3}, "Se 4p": {"electrons_per_atom": 4.9, "centre_eV": -1.03, "lower_mark_eV": -3.8, "upper_mark_eV": -0.1}}, "shares_within_0.3_eV_of_the_valence_band_top_percent": {"Se 4p": 93, "O 2p": 2, "the rest": 5}, "shares_within_0.3_eV_of_the_conduction_band_bottom_percent": {"Se 4p": 10, "Si 3p": 3, "the rest": 86}, "shares_of_the_highest_filled_state_percent": {"Se 4p": 92, "O 2p": 4, "the rest": 4}, "shares_of_the_lowest_empty_state_percent": {"Se 4p": 7, "the rest": 92}}, "ground_state": {"method": "r²SCAN+rVV10", "program": "our DFT code", "energy_above_hull_meV_per_atom": 70, "magnetic_order": "none"}, "notes_on_the_results": {"notes": ["What a shell has below the lowest energy that is counted, as in the 2s bands of N, O and F, is left out, so its count can be short. That limit may run through a band here, so the marks and centres of Si 3p may depend on it.", "The highest energy at which Cs 5p holds most of the states is −7.57 eV, and the next band begins 0.15 eV above that.", "The rest of the states lies in shells that aren't named, such as most elements' outer s, or in no orbital, as between the atoms. At the conduction-band bottom it is so large that the named shells are a poor description. Most metals' empty p shells aren't projected on, so their neighbours' counts and shares take in part of that weight."]}, "run_times": {"this_property": ["Our DFT code, r²SCAN+rVV10 single point with density of states (12 atoms, 5×5×5 k-mesh, 10×10×10 k-mesh for the density of states): 2.1 min on 16 vCPUs (Intel Xeon)."]}}